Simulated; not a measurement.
{"formula": "Tl3NbSe4", "space_group": "I-43m", "property": "Raman spectrum", "method": {"name": "harmonic modes at Γ, from force constants by displacements in r²SCAN+rVV10, and Born charges and Raman tensors by perturbation theory in r²SCAN, with Placzek's formula for a powder's areas at 532 nm and 300 K, off resonance", "program": "The DFT code, with our own scripts for the modes, their symmetries and their areas", "known_error": "In our tests on 40 insulators, half of 110 measured Raman lines were met within 1.4%, and nine in ten within 7%; the line of largest area was the one that is measured strongest in 8 of 10 crystals (whose spectra we took from memory), and no efficiency was set against a measured one."}, "notes": ["Strongest means of largest area. Widths aren't calculated, and a narrow line may stand taller.", "Only a few kinds of bond are examined in naming a mode's motion, so it may also stretch others.", "The vibrations are calculated without spin–orbit coupling, which can shift them with such heavy atoms.", "Stability away from Γ wasn't calculated.", "The remaining notes are on the crystal's structure and ground state.", "The gap in r²SCAN+rVV10 is typically 20 to 30% too narrow, by our tests.", "With spin–orbit coupling a gap in r²SCAN+rVV10 is usually too narrow, so it needn't be nearer the real one than the gap without."], "caution": "Some of these results are doubtful; see the notes after them.", "values": {"lines_allowed_by_symmetry": 6, "strongest_line_cm-1": 92, "strongest_line_percent_of_area": 81, "strongest_line_efficiency_1e-9_per_cm_per_sr": 14000, "total_efficiency_1e-9_per_cm_per_sr": 18000, "lines": [{"frequency_cm-1": 32, "symmetry": "T2", "area_percent_of_strongest": null, "kinetic_energy_and_motion": "Tl 89%"}, {"frequency_cm-1": 63, "symmetry": "T2", "area_percent_of_strongest": "<1", "kinetic_energy_and_motion": "Tl 49%, Se 37%"}, {"frequency_cm-1": 92, "symmetry": "E", "area_percent_of_strongest": 100, "kinetic_energy_and_motion": "Se 100%; bends NbSe₄ groups"}, {"frequency_cm-1": 105, "symmetry": "T2", "area_percent_of_strongest": 1, "kinetic_energy_and_motion": "Se 87%; bends NbSe₄ groups"}, {"frequency_cm-1": 243, "symmetry": "A1", "area_percent_of_strongest": 18, "kinetic_energy_and_motion": "Se 100%; stretches Nb–Se symmetrically"}, {"frequency_cm-1": 314, "symmetry": "T2", "area_percent_of_strongest": 4, "kinetic_energy_and_motion": "Nb 61%, Se 39%; stretches Nb–Se antisymmetrically"}], "optical_modes_by_where_symmetry_allows_them": {"Raman": "A1 + E", "Raman and infrared": "4T2", "neither Raman nor infrared": "2T1"}, "mean_electronic_permittivity": 7.67}, "structure": {"cell": {"a": 7.858}, "sites": [["Tl", "6b", 0, 0.5, 0.5], ["Nb", "2a", 0, 0, 0], ["Se", "8c", 0.1768, 0.1768, 0.1768]], "relaxed_in": "r²SCAN+rVV10", "starting_structure": "a calculated one from the Materials Project"}, "ground_state": {"method": "r²SCAN+rVV10", "program": "dft", "energy_above_hull_meV_per_atom": 0, "magnetic_order": "none"}, "notes_on_the_results": {"notes": ["Its lines under 50 cm⁻¹ aren't counted among the strongest, in the shares or in the efficiencies. They lie close to the laser's own line, and their areas go nearly as the inverse square of an unsure frequency. As calculated, and in percent of the strongest line above 50 cm⁻¹, the area is 20 at 32 cm⁻¹.", "With a least direct gap of only 2.18 eV in r²SCAN+rVV10, the Raman strengths are rough, and in our test a gap of 1.2 eV gave ZnO the wrong strongest line. They grow fast as a gap narrows, so any error in the gap shows in them, and a laser of 2.33 eV that is near the real gap, or above it, gives other strengths, by resonance.", "Polar modes are given at their transverse frequencies, with only the Raman area that is scattered within about 15 cm⁻¹ of those. Their longitudinal and oblique waves scatter at other frequencies, up to 322 cm⁻¹, and are left out of the lines, the total and the shares."]}, "run_times": {"this_property": ["r²SCAN+rVV10 finite-difference Γ-point phonons with their ground state (8 atoms, 4×4×4 k-mesh): 93 s on 4 vCPUs (Intel Xeon Platinum 8375C).", "r²SCAN DFPT permittivity and Born charges with their ground state (8 atoms, 4×4×4 k-mesh, further k-points of its own for the field's response): 64 s on 4 vCPUs (Intel Xeon Platinum 8223CL).", "r²SCAN DFPT Raman tensors and χ⁽²⁾ with their ground state (8 atoms, 4×4×4 k-mesh, 6×6×6 k-mesh for the density and further k-points of its own for the field's response): 34 s on 16 vCPUs (AMD EPYC).", "Together these used 20 vCPU-minutes."]}}